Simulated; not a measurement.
{"formula": "KHo(SO4)2·H2O", "space_group": "P2_1/c", "property": "orbital make-up of the electronic states", "method": {"name": "r²SCAN, with Löwdin's projections of the states", "program": "our DFT code", "known_error": "In our tests on 61 crystals, our DFT code and VASP agreed within 0.05 eV on a centre and 1 point on a share nine times in ten, but another choice of orbitals often changes a share by 10 to 60% of itself, and typically moves a centre by 0.1 eV, or by 0.3 for an early metal's d and 0.7 for a metal's p."}, "notes": ["Our DFT code projects the states on free atoms' orbitals, made orthogonal by Löwdin's method, and our own script averages over energy, so counts and shares are approximate.", "A shell's centre is the mean energy of the middle 80% of its filled states, over all its element's atoms, and its marks are the means around their 10% and 90% points. Its count includes its share of the bonds, so a formally empty shell has one too.", "What a shell has below the lowest energy that is counted, as in the 2s bands of N, O and F, is left out, so its count can be short.", "Energies are from the valence-band top, and states are counted down to −12 eV, or −17 for K 3p. A shell may have gaps between its marks, so its centre is a mean and needn't be a level. Weight in a distant band can pull a mark far out, and the centre too.", "The shares of the highest filled and the lowest empty state are means over any states that are degenerate with them. Those within 0.3 eV can differ, since a flatter band nearby can outweigh that state.", "The rest of the states lies in shells that aren't named, such as most elements' outer s, or in no orbital, as between the atoms. At the lowest empty state it is so large that the named shells are a poor description. Most metals' empty p shells aren't projected on, so their neighbours' counts and shares take in part of that weight.", "The d shell of Ho is wide enough to take in part of the neighbours' states, so its weight in the filled states can be too high.", "The remaining notes are on the crystal's structure and ground state.", "Ho is calculated as trivalent, with its 4f electrons held in the core, so their moment and levels are left out. Its PAW file is pslibrary's, regenerated with an added f projector that was set by agreement with VASP.", "The gap in r²SCAN is usually too narrow, but the 4f levels that are left out, above all Pr's and Tb's, can really lie inside a wide gap, and make the real one narrower still."], "values": {"filled_shells": {"K 3p": {"electrons_per_atom": 6.0, "centre_eV": -10.83, "lower_mark_eV": -10.9, "upper_mark_eV": -10.8}, "Ho 5d": {"electrons_per_atom": 1.2, "centre_eV": -4.12, "lower_mark_eV": -7.8, "upper_mark_eV": -0.9}, "H 1s": {"electrons_per_atom": 0.3, "centre_eV": -6.85, "lower_mark_eV": -7.5, "upper_mark_eV": -4.3}, "S 3p": {"electrons_per_atom": 1.2, "centre_eV": -6.0, "lower_mark_eV": -6.5, "upper_mark_eV": -4.1}, "O 2p": {"electrons_per_atom": 4.9, "centre_eV": -2.83, "lower_mark_eV": -6.7, "upper_mark_eV": -0.3}}, "shares_within_0.3_eV_of_the_valence_band_top_percent": {"O 2p": 98, "Ho 5d": 1, "the rest": 1}, "shares_within_0.3_eV_of_the_conduction_band_bottom_percent": {"Ho 5d": 66, "O 2p": 6, "S 3p": 3, "H 1s": 2, "the rest": 23}, "shares_of_the_highest_filled_state_percent": {"O 2p": 98, "Ho 5d": 1, "the rest": 1}, "shares_of_the_lowest_empty_state_percent": {"H 1s": 8, "O 2p": 2, "Ho 5d": 2, "the rest": 88}}, "structure": {"cell": {"a": 10.064, "b": 8.189, "c": 10.259, "beta": 119.15}, "sites": [["K", "4e", 0.2074, 0.1659, 0.1849], ["Ho", "4e", 0.2543, 0.641, 0.0399], ["H", "4e", 0.3202, 0.5172, 0.4777], ["H", "4e", 0.44, 0.5581, 0.6387], ["S", "4e", 0.0534, 0.6348, 0.1828], ["S", "4e", 0.4935, 0.2062, 0.5961], ["O", "4e", 0.0627, 0.7407, 0.5813], ["O", "4e", 0.084, 0.7093, 0.3251], ["O", "4e", 0.1014, 0.0638, 0.3861], ["O", "4e", 0.167, 0.5089, 0.202], ["O", "4e", 0.3355, 0.5821, 0.5634], ["O", "4e", 0.3764, 0.6178, 0.9024], ["O", "4e", 0.4002, 0.091, 0.629], ["O", "4e", 0.4022, 0.2102, 0.9546], ["O", "4e", 0.4441, 0.6745, 0.279]], "relaxed_in": "r²SCAN", "starting_structure": "a measured one from the Crystallography Open Database"}, "ground_state": {"method": "r²SCAN", "program": "our DFT code", "energy_above_hull_meV_per_atom": 0, "magnetic_order_without_4f_moments": "none"}, "notes_on_the_results": {"notes": ["The highest energy at which K 3p holds most of the states is −10.79 eV, and the next band begins 1.40 eV above that."]}, "run_times": {"this_property": ["Our DFT code, r²SCAN single point with density of states (60 atoms, 3×3×3 k-mesh, 7×7×7 k-mesh for the density of states): 2.6 min on 16 vCPUs (AMD EPYC)."]}}